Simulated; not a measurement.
{"formula": "MgMnAs", "space_group": "P4/nmm", "property": "band gap", "method": {"name": "HSE06, without phonons or spin–orbit coupling", "program": "dft", "known_error": "In our tests HSE06 closed several narrow gaps, of up to 0.3 eV, and an optical one of 0.75 eV. A zero can also be false where the real crystal has a lower symmetry."}, "notes": ["The run keeps the crystal's symmetry, so it could miss a gap that needs orbitals or charges to order.", "The remaining notes are on the crystal's structure and ground state.", "r²SCAN can give a metal moments that are too large, or that the real one lacks, and can choose the wrong order.", "r²SCAN's large moments on Mn made several metals' volumes over 5% too large in our tests."], "caution": "The crystal's structure or ground state is in some doubt; see the notes after the results.", "values": {"band_gap_eV": 0.0}, "structure": {"origin_choice": 2, "cell": {"a": 3.988, "c": 6.525}, "sites": [["Mg", "2c", 0.25, 0.25, 0.3318], ["Mn", "2a", 0.75, 0.25, 0], ["As", "2c", 0.25, 0.25, 0.7429]], "relaxed_in": "r²SCAN", "starting_structure": "a calculated one from the Alexandria database"}, "ground_state": {"method": "r²SCAN", "program": "dft", "energy_above_hull_meV_per_atom": 72, "band_gap_eV": 0.0, "magnetic_order": "antiferromagnetic"}, "notes_on_the_results": {"notes": ["The remaining notes are on the crystal's structure and ground state.", "In its magnetic order, a distortion strains the crystal by up to 2.6% and shifts atoms by up to 0.07 Å, which is averaged out in the structure that is given."]}, "run_times": {"this_property": ["HSE06 single point with band energies (12 atoms, 80 k-points, bands at 12 k-points, spin-polarised): 64 s on 16 vCPUs (AMD EPYC).", "HSE06 single point (12 atoms, 80 k-points, spin-polarised): 63 s on 16 vCPUs (AMD EPYC).", "Together these used 34 vCPU-minutes."]}}